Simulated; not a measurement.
{"property": "core-level binding energies and their shifts (XPS)", "surface": "Mo(110), with half a layer of O in threefold hollows (2×1)", "species": "Zr(NEtMe)4 (tetrakis(ethylmethylamido)zirconium), after a reaction on the surface. It is split into C9H24N3Zr (bonded to the surface's Mo and O) and C3H8N (bonded to the surface's Mo). Within the adsorbate 1 Zr–N bond opened and 1 Zr–H bond formed.", "structure_from": "r²SCAN+rVV10 in our DFT code relaxed it, after a search with a learned potential. That search was for the whole adsorbate and met this product on the way, so other products may lie lower, and the barrier to it wasn't calculated. In that functional it lies at -3.73 eV from the clean slab and the free adsorbate.", "series": ["Core levels of the products of the adsorption of compounds of Zr on Mo(110), with half a layer of O in threefold hollows (2×1), changing the ligands", "Core levels of the products of the adsorption of Zr(NEtMe)4 on metals with adsorbed O, changing the metal, with its usual cover of O", "Core levels of the products of the adsorption of Zr(NEtMe)4 on the metals, nitrides and oxides that meet in selective deposition, changing the surface"], "slab": "The slab was cut from the bulk crystal, with 4 atomic layers. The lowest 2 are held at the bulk's places. Its pattern was then repeated in a wider cell. Here its cell has 104 Mo, 13 O, Zr, 12 C, 4 N and 32 H in all, on 1.82 nm², which makes 0.55 of the added species per nm². The pattern of O is borrowed from W(110).", "definition": "A binding energy is the energy that takes one electron out of that atom's core shell, with the other electrons relaxed and the nuclei held, as in the main line of an X-ray photoelectron spectrum (XPS). It counts from the Fermi level. For a shift from a gas, the clean face's work function is added. A shift is this line less the other, so that a positive one is a higher binding energy. Its initial-state part is the change in the depth of the shell's Kohn–Sham level without a hole, and its final-state part is the rest, which is negative where the hole is better screened. Satellites, multiplets and vibrations are left out.", "method": "Plane-wave PAW DFT in VASP 6.6.1, in r²SCAN, RPBE and PBEsol, all on that one structure, with a cutoff of 450 eV, real-space projectors, Gaussian smearing of 0.15 eV, a shifted 3×3 mesh, and the Coulomb kernel cut off across the vacuum. The PAW files are Mo_sv, O, Zr_sv, C, N_GW and H. Each energy is the difference of two self-consistent total energies, with and without the hole (ΔSCF). The hole is spherical and has no spin, and the rest of the core is frozen. The runs have no spin. The electron goes to the Fermi level. Our own classical correction, for a charge and its mirror image with the calculated dipole, takes out the repulsion of the hole's periodic images. Charges are Bader's, from critic2, and count the hole's own. They're only a rough guide to a shift, since a hole makes its atom's basin swell, and the border between two atoms of one element moves easily. So a species' gain of Bader electrons overstates what the hole draws from the slab, most of all where its atom is bonded to the surface. A bond here is a distance within about 0.4 Å of the sum of two covalent radii.", "scale": "The calculation gives only differences, so each functional is made to match one measured line of each element, which no shift depends on: Zr 3d5/2 at 178.8 eV from the Fermi level in zirconium (as given by the X-Ray Data Booklet); N 1s at 405.52 eV in NH3 gas (as given by Jana and Herbert, 2023); C 1s at 290.84 eV in CH4 gas (as given by Wang and Chong, 2025); Mo 3d5/2 at 227.9 eV from the Fermi level in molybdenum (as given by the X-Ray Data Booklet); O 1s at 539.9 eV in H2O gas (as given by Ozaki et al., 2016).", "known_errors": "Our lab check was on faces of metals, clean and with atoms or small molecules. r²SCAN missed 19 measured shifts of the substrate's own top atoms by 0.07 eV on average, or 20% of their mean size (RPBE by 0.06 eV and PBEsol by 0.06 eV), and by 0.1 at most, and had the right sign in 15 of the 15 of 0.2 eV or more. It missed 34 binding energies by 0.20 eV on average, or 0.05% (RPBE by 0.26 eV and PBEsol by 0.27 eV), and by 0.7 at most. In a change of those from one species or surface to another it missed by 0.29 eV, or 23% of the changes' mean size. That met our own marks. It had no case like this one, with such a species on this sort of substrate, so these values' errors may be larger. A transition metal's own line in a compound is less sure: r²SCAN missed 6 measured shifts of Ti, Cr, Fe and Co between gases by 0.45 eV on average, or 18% (HSE06 by 0.30 eV). The scale of Zr is set in a metallic crystal, and carries over to other materials less well. On such scales r²SCAN's binding energies of gases were off from measurements by -0.1 to +0.1 eV for Sn, -1.2 to -0.3 eV for Ti, -1.1 to -0.3 eV for Cr, +0.3 to +0.4 eV for Fe and +0.2 to +0.9 eV for Co (at most 0.3%), and no other element was tested. A distance between such a line and another element's has that error too, and shifts between like compounds should be surer. On the molecules by which we chose the PAW files, r²SCAN's shifts differed on average from those of all-electron PySCF, whose whole core relaxes, by 0.05 eV for Zr (2%; 4 molecules; 0.05 eV in the final-state part alone), 0.04 eV for N (1%; 8 molecules; 0.02 eV in the final-state part alone), 0.05 eV for C (1%; 10 molecules; 0.03 eV in the final-state part alone), 0.17 eV for Mo (3%; 4 molecules; 0.04 eV in the final-state part alone) and 0.03 eV for O (2%; 8 molecules; 0.05 eV in the final-state part alone). In tests on Al, Cu or Ru, a line moved by 0.02 eV on average and 0.07 at most with the holes twice as far apart, at the same coverage (6 holes, in PBEsol); by 0.01 eV on average and 0.02 at most with a finer k-mesh (6 holes, in PBEsol); by 0.04 eV on average and 0.14 at most with a cutoff of 600 eV and exact projectors (6 holes, in r²SCAN). At the top of a tall species the holes' distance moved one by 0.11 eV. No thicker slab of a metal was tested. No shift of a surface species from a free molecule was checked against measurements, and such a one also has the error of the face's vacuum level. The lines are for this coverage, and include the field of the species in the other cells. In three PBEsol tests outside metals, a quarter of the coverage moved a line by 0.14 to 0.37 eV, or 14 to 27% of the species' change to the vacuum level. A line also depends on its structure: bonds 0.02 Å shorter moved one molecule's Hf 4f by 0.22 eV.", "not_calculated": "The lines of 3 further sorts of atom in or beside the species.", "substrate": {"about": "Its own lines are of a hole in a supercell of 64 atoms of the bulk crystal, at the slab's calculated lattice. The scales' crystals have lattices of their own, so even a pure metal's line can differ a little from the one that sets its scale.", "binding_energy_eV": {"Mo 3d5/2": {"r²SCAN": 227.9, "RPBE": 227.9, "PBEsol": 227.9}}, "clean_face's_work_function_eV": {"r²SCAN": 5.09, "RPBE": 4.9, "PBEsol": 5.16}, "work_function_with_the_species_in_r²SCAN_eV": 3.81}, "lines": [{"line": "Zr 3d5/2", "atom": "Zr1", "which_is": "Zr in C9H24N3Zr, bonded to 3 N, H and C, and to 2 O of the surface", "atoms_like_it_with_itself": 1, "bond_lengths_ang": {"N": [2.07, 2.08, 2.38], "H": [2.19], "C": [2.55], "surface O": [2.2, 2.33]}, "height_over_the_clean_face's_outermost_heavy_atom_ang": 1.6, "binding_energy_eV": {"r²SCAN": 180.53, "RPBE": 180.42, "PBEsol": 180.31}, "shifts": [{"from": "free Zr(NEtMe)4's Zr bonded to 4 N", "eV": {"r²SCAN": 0.47, "RPBE": 0.37, "PBEsol": 0.59}, "initial-state_part_in_r²SCAN_eV": 2.63, "final-state_part_in_r²SCAN_eV": -2.16}], "in_r²SCAN": {"bader_charge_without_and_with_the_hole_e": [2.29, 2.05], "species'_gain_of_bader_electrons_with_the_hole": 0.93, "correction_for_the_hole's_images_already_included_eV": -0.01}}, {"line": "N 1s", "atom": "N2", "which_is": "N in C3H8N, bonded to 2 C, and to 2 Mo of the surface", "atoms_like_it_with_itself": 1, "bond_lengths_ang": {"C": [1.46, 1.48], "surface Mo": [2.12, 2.24]}, "height_over_the_clean_face's_outermost_heavy_atom_ang": 0.7, "binding_energy_eV": {"r²SCAN": 398.11, "RPBE": 398.19, "PBEsol": 398.37}, "shifts": [{"from": "free Zr(NEtMe)4's N bonded to 2 C and Zr", "eV": {"r²SCAN": 0.55, "RPBE": 0.5, "PBEsol": 0.69}, "initial-state_part_in_r²SCAN_eV": 2.81, "final-state_part_in_r²SCAN_eV": -2.26}], "in_r²SCAN": {"bader_charge_without_and_with_the_hole_e": [-1.19, -1.18], "species'_gain_of_bader_electrons_with_the_hole": 0.62, "correction_for_the_hole's_images_already_included_eV": -0.01}}, {"line": "C 1s", "atom": "C3", "which_is": "C in C3H8N, bonded to 3 H and N", "atoms_like_it_with_itself": 1, "bond_lengths_ang": {"H": [1.09, 1.09, 1.11], "N": [1.46]}, "height_over_the_clean_face's_outermost_heavy_atom_ang": 1.5, "binding_energy_eV": {"r²SCAN": 284.95, "RPBE": 284.96, "PBEsol": 284.94}, "shifts": [{"from": "free Zr(NEtMe)4's C bonded to 3 H and N (the mean of 4 such atoms, at 290.77 eV in r²SCAN, which lie from 290.72 to 290.89)", "eV": {"r²SCAN": -0.73, "RPBE": -0.82, "PBEsol": -0.65}, "initial-state_part_in_r²SCAN_eV": 1.51, "final-state_part_in_r²SCAN_eV": -2.24}], "in_r²SCAN": {"bader_charge_without_and_with_the_hole_e": [0.29, -0.8], "species'_gain_of_bader_electrons_with_the_hole": 0.51, "correction_for_the_hole's_images_already_included_eV": -0.01}}, {"line": "N 1s", "atom": "N4", "which_is": "N in C9H24N3Zr, bonded to 2 C and Zr, and to 2 Mo of the surface", "atoms_like_it_with_itself": 1, "bond_lengths_ang": {"C": [1.48, 1.48], "Zr": [2.38], "surface Mo": [2.42, 2.47]}, "height_over_the_clean_face's_outermost_heavy_atom_ang": 1.0, "binding_energy_eV": {"r²SCAN": 398.49, "RPBE": 398.56, "PBEsol": 398.74}, "shifts": [{"from": "free Zr(NEtMe)4's N bonded to 2 C and Zr", "eV": {"r²SCAN": 0.94, "RPBE": 0.87, "PBEsol": 1.06}, "initial-state_part_in_r²SCAN_eV": 3.13, "final-state_part_in_r²SCAN_eV": -2.19}], "in_r²SCAN": {"bader_charge_without_and_with_the_hole_e": [-1.26, -1.2], "species'_gain_of_bader_electrons_with_the_hole": 0.55, "correction_for_the_hole's_images_already_included_eV": -0.01}}, {"line": "N 1s", "atom": "N5", "which_is": "N in C9H24N3Zr, bonded to 2 C and Zr", "atoms_like_it_with_itself": 2, "bond_lengths_ang": {"C": [1.46, 1.46], "Zr": [2.07]}, "height_over_the_clean_face's_outermost_heavy_atom_ang": 2.4, "binding_energy_eV": {"r²SCAN": 397.53, "RPBE": 397.61, "PBEsol": 397.75}, "shifts": [{"from": "free Zr(NEtMe)4's N bonded to 2 C and Zr", "eV": {"r²SCAN": -0.02, "RPBE": -0.08, "PBEsol": 0.07}, "initial-state_part_in_r²SCAN_eV": 1.79, "final-state_part_in_r²SCAN_eV": -1.81}], "in_r²SCAN": {"bader_charge_without_and_with_the_hole_e": [-1.28, -1.2], "species'_gain_of_bader_electrons_with_the_hole": 0.53, "range_of_the_like_atoms'_initial-state_shifts_from_this_one_eV": [0.0, 0.1], "correction_for_the_hole's_images_already_included_eV": -0.04}}, {"line": "C 1s", "atom": "C6", "which_is": "C in C3H8N, bonded to 2 H, N and C", "atoms_like_it_with_itself": 1, "bond_lengths_ang": {"H": [1.1, 1.1], "N": [1.48], "C": [1.52]}, "height_over_the_clean_face's_outermost_heavy_atom_ang": 1.7, "binding_energy_eV": {"r²SCAN": 285.18, "RPBE": 285.2, "PBEsol": 285.18}, "shifts": [{"from": "free Zr(NEtMe)4's C bonded to 2 H, N and C", "eV": {"r²SCAN": -0.5, "RPBE": -0.6, "PBEsol": -0.46}, "initial-state_part_in_r²SCAN_eV": 1.66, "final-state_part_in_r²SCAN_eV": -2.16}], "in_r²SCAN": {"bader_charge_without_and_with_the_hole_e": [0.35, -0.76], "species'_gain_of_bader_electrons_with_the_hole": 0.5, "correction_for_the_hole's_images_already_included_eV": -0.02}}, {"line": "C 1s", "atom": "C7", "which_is": "C in C9H24N3Zr, bonded to 2 H, N, C and Zr", "atoms_like_it_with_itself": 1, "bond_lengths_ang": {"H": [1.09, 1.13], "N": [1.48], "C": [1.52], "Zr": [2.55]}, "height_over_the_clean_face's_outermost_heavy_atom_ang": 2.0, "binding_energy_eV": {"r²SCAN": 285.92, "RPBE": 285.93, "PBEsol": 285.93}, "shifts": [{"from": "free Zr(NEtMe)4's C bonded to 2 H, N and C", "eV": {"r²SCAN": 0.24, "RPBE": 0.14, "PBEsol": 0.29}, "initial-state_part_in_r²SCAN_eV": 2.3, "final-state_part_in_r²SCAN_eV": -2.06}], "in_r²SCAN": {"bader_charge_without_and_with_the_hole_e": [0.3, -0.79], "species'_gain_of_bader_electrons_with_the_hole": 0.5, "correction_for_the_hole's_images_already_included_eV": -0.03}}, {"line": "C 1s", "atom": "C8", "which_is": "C in C3H8N, bonded to 3 H and C", "atoms_like_it_with_itself": 1, "bond_lengths_ang": {"H": [1.09, 1.09, 1.09], "C": [1.52]}, "height_over_the_clean_face's_outermost_heavy_atom_ang": 2.6, "binding_energy_eV": {"r²SCAN": 284.68, "RPBE": 284.76, "PBEsol": 284.69}, "shifts": [{"from": "free Zr(NEtMe)4's C bonded to 3 H and C", "eV": {"r²SCAN": -0.32, "RPBE": -0.39, "PBEsol": -0.25}, "initial-state_part_in_r²SCAN_eV": 1.27, "final-state_part_in_r²SCAN_eV": -1.59}], "in_r²SCAN": {"bader_charge_without_and_with_the_hole_e": [0.07, -1.09], "species'_gain_of_bader_electrons_with_the_hole": 0.42, "correction_for_the_hole's_images_already_included_eV": -0.06}}, {"line": "Mo 3d5/2", "atom": "Mo9", "which_is": "surface Mo bonded to O and 10 Mo, and to N of the species", "atoms_like_it_with_itself": 2, "bond_lengths_ang": {"O": [2.13], "Mo": "2.54 to 3.22", "species N": [2.42]}, "height_over_the_clean_face's_outermost_heavy_atom_ang": -1.1, "binding_energy_eV": {"r²SCAN": 227.98, "RPBE": 227.96, "PBEsol": 227.97}, "shifts": [{"from": "the substrate's own line", "eV": {"r²SCAN": 0.09, "RPBE": 0.07, "PBEsol": 0.07}, "initial-state_part_in_r²SCAN_eV": 0.19, "final-state_part_in_r²SCAN_eV": -0.1}], "in_r²SCAN": {"bader_charge_without_and_with_the_hole_e": [0.37, -0.08], "range_of_the_like_atoms'_initial-state_shifts_from_this_one_eV": [0.0, 0.15], "correction_for_the_hole's_images_already_included_eV": 0.0}}, {"line": "O 1s", "atom": "O10", "which_is": "surface O bonded to 3 Mo, and to Zr of the species", "atoms_like_it_with_itself": 2, "bond_lengths_ang": {"Mo": [2.06, 2.13, 2.14], "species Zr": [2.33]}, "height_over_the_clean_face's_outermost_heavy_atom_ang": 0.2, "binding_energy_eV": {"r²SCAN": 530.46, "RPBE": 530.5, "PBEsol": 530.76}, "in_r²SCAN": {"bader_charge_without_and_with_the_hole_e": [-1.19, -0.8], "range_of_the_like_atoms'_initial-state_shifts_from_this_one_eV": [0.0, 0.07], "correction_for_the_hole's_images_already_included_eV": 0.0}}, {"line": "Mo 3d5/2", "atom": "Mo11", "which_is": "surface Mo bonded to 2 O and 10 Mo, and to N of the species", "atoms_like_it_with_itself": 2, "bond_lengths_ang": {"O": [2.06, 2.15], "Mo": "2.57 to 3.26", "species N": [2.24]}, "height_over_the_clean_face's_outermost_heavy_atom_ang": -1.0, "binding_energy_eV": {"r²SCAN": 228.34, "RPBE": 228.3, "PBEsol": 228.3}, "shifts": [{"from": "the substrate's own line", "eV": {"r²SCAN": 0.45, "RPBE": 0.41, "PBEsol": 0.41}, "initial-state_part_in_r²SCAN_eV": 0.49, "final-state_part_in_r²SCAN_eV": -0.04}], "in_r²SCAN": {"bader_charge_without_and_with_the_hole_e": [0.77, 0.31], "correction_for_the_hole's_images_already_included_eV": 0.0}}], "agreement_of_the_functionals": {"shifts_whose_sign_they_agree_on": 8, "shifts_whose_sign_they_disagree_on": 0, "other_shifts_within_0.1_eV_of_zero_in_one_or_more": 2, "their_mean_span": "0.14 eV, or 33% of the shifts' mean size"}, "clean_face's_top_atoms'_binding_energies_in_r²SCAN_eV": ["O bonded to 3 Mo, 0.0 Å deep: 530.12", "Mo bonded to 2 O and 10 Mo, 1.1 Å deep: 228.29", "Mo bonded to O and 10 Mo, 1.2 Å deep: 228.05", "Mo bonded to 14 Mo, 3.4 Å deep: 228.01"], "structure": {"about": "In Å, with z along the outward normal. The atoms with lines are numbered, and the rest of the species and the slab's nearest atoms follow.", "cell_ang": [[13.704, 0.0, 0.0], [-5.41, 13.261, 0.0], [0.0, 0.0, 24.0]], "atoms": ["Zr1 0.00 0.00 0.00", "N2 -1.50 -3.36 -0.86", "C3 -0.55 -4.18 -0.11", "N4 2.15 0.85 -0.57", "N5 -1.34 1.35 0.81", "C6 -2.46 -2.82 0.14", "C7 1.69 1.86 0.40", "C8 -3.21 -3.85 0.96", "Mo9 1.29 0.03 -2.67", "O10 0.91 -1.63 -1.39", "Mo11 -0.70 -2.16 -2.57", "H -3.76 -4.54 0.33", "H -2.54 -4.43 1.60", "H -3.92 -3.33 1.61", "H -1.88 -2.17 0.82", "H -3.19 -2.18 -0.38", "H 0.41 -4.30 -0.66", "H -0.27 -3.69 0.82", "H -0.94 -5.18 0.09", "C -1.08 3.06 2.62", "C -1.35 2.77 1.15", "C -2.61 0.74 1.20", "H -0.08 2.70 2.91", "H -1.81 2.58 3.27", "H -1.11 4.13 2.81", "H -2.33 3.20 0.87", "H -0.63 3.31 0.54", "H -2.75 0.76 2.29", "H -2.64 -0.31 0.89", "H -3.46 1.23 0.72", "C -0.89 -1.94 3.58", "C 0.02 -0.87 2.97", "N 0.52 -1.18 1.63", "C 1.55 -2.21 1.69", "H -0.39 -2.91 3.63", "H -1.80 -2.05 3.00", "H -1.17 -1.66 4.60", "H -0.53 0.08 2.94", "H 0.88 -0.71 3.64", "H 1.91 -2.46 0.69", "H 1.19 -3.13 2.16", "H 2.40 -1.87 2.29", "C 2.75 2.72 1.08", "C 3.23 0.07 0.07", "H 2.25 3.52 1.64", "H 3.40 3.17 0.34", "H 3.35 2.14 1.79", "H 0.97 2.51 -0.08", "H 1.17 1.35 1.27", "H 4.19 0.60 -0.02", "H 3.31 -0.92 -0.37", "H 3.03 -0.08 1.13", "Mo -2.37 -4.11 -2.64", "Mo 1.83 -3.05 -2.70", "O 2.04 3.55 -1.62", "O -1.57 -0.57 -1.42", "O 3.48 -2.71 -1.59", "Mo 0.25 -5.15 -2.79", "O 4.61 2.44 -1.57", "O -5.17 -4.70 -1.59", "O -0.47 4.50 -1.59", "O -2.66 -5.84 -1.54", "Mo 2.93 1.96 -2.63", "O -0.12 -6.80 -1.60", "Mo 3.86 -1.07 -2.80", "O -4.08 0.41 -1.58", "Mo -3.18 -1.04 -2.70", "Mo -1.20 0.99 -2.77", "Mo 0.84 1.48 -4.96", "Mo 1.52 -1.59 -4.89", "Mo 0.41 3.05 -2.75", "Mo -0.28 -3.62 -4.93", "Mo -0.97 -0.55 -4.90", "Mo 5.47 0.97 -2.72", "Mo -4.81 -3.09 -2.78", "Mo 3.34 0.46 -4.95"]}, "run_times": ["the ground state of a slab in VASP, in PBEsol and then RPBE and then r²SCAN (166 atoms): 5,019 s on 32 vCPUs (Intel Xeon).", "a core hole of a slab in VASP, in PBEsol and then RPBE and then r²SCAN, 11 runs (166 atoms): 5,802 to 17,795 s each on 32 vCPUs (AMD EPYC, Intel Xeon)."]}